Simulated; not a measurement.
{"formula": "YBi(BO3)2", "space_group": "R-3", "property": "refractive index and optical absorption", "method": {"name": "r²SCAN with spin–orbit coupling, by independent particles, with the shift that would give HSE06's gap without the coupling, and without excitons, local fields or phonons", "program": "dft", "known_error": "In our tests it missed 15 measured gaps of compounds of Tl, Pb or Bi by 0.4 eV on average, mostly too low, and eight refractive indices were 4% too high."}, "notes": ["Each transition is smeared by 0.1 eV, which limits how well an onset is placed.", "The remaining notes are on the crystal's structure and ground state.", "With spin–orbit coupling a gap in r²SCAN is usually too narrow, so it needn't be nearer the real one than the gap without."], "values": {"refractive_index_at_long_wavelengths": 1.96, "electronic_permittivity": 3.85, "refractive_index_at_589_nm": 2.02, "refractive_index_at_589_nm_by_polarisation": {"across c": 2.04, "along c": 1.96}, "birefringence_at_long_wavelengths": 0.074, "birefringence_at_589_nm": 0.082, "abbe_number": 25, "onset_of_direct_absorption_at_1_per_μm_eV": 4.44, "onset_above_band_gap_eV": 0.1, "onset_of_direct_absorption_at_10_per_μm_eV": 4.46, "direct_absorption_at_589_nm_per_μm": 0, "efficiency_of_an_ideal_solar_cell_0.5_μm_thick_by_direct_absorption_percent": 0.0}, "structure": {"cell": {"a": 5.052, "c": 16.888}, "sites": [["Y", "3a", 0, 0, 0], ["Bi", "3b", 0, 0, 0.5], ["B", "6c", 0, 0, 0.2512], ["O", "18f", 0.0155, 0.2802, 0.7485]], "relaxed_in": "r²SCAN", "starting_structure": "a calculated one, made by putting other elements into a structure from the Materials Project or the Crystallography Open Database and relaxing it with the learned potential PET-OMat"}, "ground_state": {"method": "r²SCAN", "program": "dft", "energy_above_hull_meV_per_atom": 23, "magnetic_order": "none"}, "notes_on_the_results": {"notes": ["Every transition is moved up by 0.82 eV, which without the coupling would make the least direct gap 5.27 eV, as in HSE06. The coupling narrows r²SCAN's least direct gap by 0.83 eV, to 3.62 eV, which the shift makes 4.44 eV. It narrows r²SCAN's band gap by 0.82 eV, and the same change turns the 5.16 eV in HSE06 into 4.34 eV.", "All polarisations reach 1 per μm together, at 4.44 eV.", "Up to 11 eV, the mean ε₂, smoothed, has peaks of 3.8 at 4.7 eV, 4.2 at 6.7 eV, 4.0 at 7.8 eV and 5.1 at 8.5 eV.", "Without the coupling, by the same functional and shift, absorption would reach 1 per μm at 5.27 eV, which is 0.11 eV above its band gap of 5.16 eV; the spread between polarisations would be 0.18 eV; the index at 589 nm would be 1.97; the Abbe number would be 33.3; a film's efficiency would be 0.0%.", "The remaining notes are on the crystal's structure and ground state.", "Without spin–orbit coupling, a wide gap in r²SCAN of an oxide of Bi is typically within about 10% of the measured edge of absorption."]}, "run_times": {"this_property": ["r²SCAN single point (10 atoms, 81 k-points): 7 s on 4 vCPUs (AMD EPYC).", "HSE06 single point with band energies (10 atoms, 50 k-points, bands at 4 k-points): 9 s on 16 vCPUs (Intel Xeon).", "r²SCAN+SOC single point with band energies (10 atoms, 81 k-points, with a search for the band edges over many further k-points): 7 s on 16 vCPUs (AMD EPYC).", "r²SCAN+SOC single point with independent-particle optics (10 atoms, 196 k-points, 12,544-point k-mesh for the optics, 68 empty bands): 14 min on 32 vCPUs (AMD EPYC).", "r²SCAN single point with independent-particle optics (10 atoms, 196 k-points, 12,544-point k-mesh for the optics, 34 empty bands): 2.0 min on 16 vCPUs (AMD EPYC).", "r²SCAN single point with independent-particle optics (10 atoms, 196 k-points, 34 empty bands): 2.7 min on 4 vCPUs (AMD EPYC).", "Together these used 8.1 vCPU-hours."]}}